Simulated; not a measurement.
{"step": "C2H6* → C2H5* + H*", "face": "IrSi(011)", "about": "Part of a network of reactions for the thermal atomic layer deposition of IrSi on itself. The slab was cut from the crystal at rev-vdW-DF2's lattice (a = 5.556, b = 3.295, c = 6.265 Å), and is 7.4 Å thick, with its lowest 50% of atoms held and Si outermost. In rev-vdW-DF2 it had the lowest surface energy, by only 1 to 3%, of 38 endings of 9 low-index faces that aren't polar, each in its smallest cell, at chemical potentials midway between those of the film's equilibria with its two neighbouring solids. In rev-vdW-DF2's tests of this slab with Cl, CO and an adatom, a finer k-mesh than the energies' moved an energy of adsorption by up to 0.03 eV (1.6%), and more held layers by 0.07 eV (4.1%), where the percentages are of those energies' mean size.", "method": "Plane-wave PAW DFT in our DFT code. rev-vdW-DF2 made the structures and vibrations, from starts that learned potentials proposed, and r²SCAN+rVV10, optB88-vdW and RPBE are single points on those structures. optB88-vdW is close kin to rev-vdW-DF2, so their agreement shows little, and RPBE has no dispersion, so it binds large fragments too weakly. A star marks what is adsorbed. Each fragment is alone in its cell on a clean face, where a film that grows is crowded and rough. Energies are electronic, with no zero-point energy unless they say so. The slab is Ir48Si48, with its lowest 48 atoms held, in a cell of 1.57 nm² by 25 Å, with a dipole correction. Its k-mesh is 2×2 shifted for structures and 2×2 shifted for energies, which are extrapolated from a Gaussian smearing of 0.2 eV. Each energy had a search for lower electronic states. rev-vdW-DF2's also tested for a magnet, and the other methods have spin only where it found one. Wavenumbers are with the slab held still, so by the reduced mass the stretch of a bond to one of its atoms is too low, by up to about half where that atom is much the lighter. Reactants and products are each at their lowest found, and apart, from runs that aren't among those timed here. Free molecules and solids were relaxed in rev-vdW-DF2 too, in cells and meshes of their own, and each method has one cutoff for them and the slab. Atoms count as bonded within 1.22 times the sum of their covalent radii plus 0.1 Å, and hollows of different stacking aren't told apart.", "search": "The learned potential PET-MAD began 18 scans and 40 guesses with the bonds half made, and refined the lowest, which it also tried at 24 other places. Another learned potential climbed from 32 copies of the lowest tops. DFT tried 4 of the lowest paths, and a lower one may exist. Moves between sites and conformers are taken to be faster than the step. One calculator jumped between all these structures, which is the likely cause of any warning on its trajectory's energy.", "known_errors": ["Against 15 barriers of small molecules on Ru, Rh, Ir and NiAl, derived from measurements (three are those of functionals that match molecular beams, one of them RPBE), the mean absolute error was 0.41 eV (46% of the mean size) in rev-vdW-DF2, 0.50 (55%) in r²SCAN+rVV10, 0.35 (39%) in optB88-vdW and 0.16 (18%) in RPBE. On average rev-vdW-DF2 put the 7 from the gas 0.56 eV (77%) too low, the 5 splittings on the surface 0.29 eV (31%) too low and the 3 recombinations 0.28 eV (22%) too high. In rev-vdW-DF2, 29 differences between them of over 0.2 eV (0.87 on average) were 58% off, and 86% had the right sign. So rev-vdW-DF2 missed our pass mark (0.2 eV and 25%, with differences under 50% off and 85% right in sign). RPBE met it. Trends between faces are barely tested. No measured case had a halogen, a precursor or a large ligand, or was on Mo or a silicide.", "A random 162 steps were searched again on PET-MAD alone, about three times as hard and from another seed. In rev-vdW-DF2 its top was over 0.1 eV lower (about 14% of a typical barrier) in 24, and that much higher in 11. Only 10 of the lower ones were converged saddles that lead to the products, and those were at most 0.5 eV lower.", "As a test of the program alone, VASP made r²SCAN+rVV10 single points on the same structures for 1099 steps of smaller fragments without spin. Its barriers differed from our DFT code's by a mean 0.004 eV (0.6% of their mean size), and by at most 0.03."], "outcome": "The top is a saddle that was converged on DFT's forces, with a negative curvature along its mode. DFT relaxations from its two sides gave the structures before and after it. Those could stop at 0.05 eV/Å, so either may be a shelf and no true minimum.", "top_above_the_reactants_eV": {"rev-vdW-DF2": 0.99, "r²SCAN+rVV10": 0.86, "optB88-vdW": 1.15, "RPBE": 1.23, "range": "0.37 eV, 35% of their mean size (0.29 eV without RPBE)"}, "top_above_the_free_molecule_eV": {"rev-vdW-DF2": 0.74, "r²SCAN+rVV10": 0.56, "optB88-vdW": 0.84, "RPBE": 1.38, "range": "0.82 eV, 93% of their mean size (0.28 eV without RPBE)", "signs": "agree"}, "reaction_energy_eV": {"rev-vdW-DF2": -0.45, "r²SCAN+rVV10": -0.7, "optB88-vdW": -0.34, "RPBE": -0.21, "range": "0.49 eV, 115% of their mean size (0.36 eV without RPBE)", "signs": "agree"}, "rates": {"about": "By transition-state theory, at kT/h over the highest in free energy of the top and the two sides, with no tunnelling, diffusion or count of equivalent paths. Where two fragments meet, a constant is per site, and is to be multiplied by both coverages. The adsorbate's atoms vibrate harmonically on a rigid slab, with imaginary modes and those under 50 cm⁻¹ raised to that, which understates the entropy of what is loosely bound.", "°C": [200, 300, 400], "forward": {"rev-vdW-DF2_zero_point_change_to_the_top_eV": -0.13, "rev-vdW-DF2_prefactor_over_the_top_at_300_°C_per_s": "1.4e+11", "log10_rate_constant_per_s": {"rev-vdW-DF2": [2.0, 3.6, 4.7], "r²SCAN+rVV10": [3.4, 4.8, 5.7], "optB88-vdW": [0.3, 2.2, 3.5], "RPBE": [-0.6, 1.4, 2.9], "range": [4.0, 3.4, 2.8], "range_without_RPBE": [3.1, 2.6, 2.2]}}, "backward": {"rev-vdW-DF2_zero_point_change_to_the_top_eV": -0.05, "rev-vdW-DF2_prefactor_over_the_top_at_300_°C_per_s": "8.2e+12", "log10_rate_constant_per_s": {"rev-vdW-DF2": [-1.9, 0.7, 2.5], "r²SCAN+rVV10": [-3.2, -0.4, 1.6], "optB88-vdW": [-2.5, 0.2, 2.2], "RPBE": [-2.0, 0.6, 2.5], "range": [1.3, 1.1, 0.9], "range_without_RPBE": [1.3, 1.1, 0.9]}}, "from_the_gas": {"about": "Of an ideal gas that is trapped at every collision, and then either leaves or takes this step, on 15 sites a nm².", "collisions_per_site_and_s_at_10_Pa": [15000.0, 13000.0, 12000.0], "log10_chance_per_collision": {"rev-vdW-DF2": [-9.6, -8.3, -7.3], "r²SCAN+rVV10": [-7.7, -6.7, -6.0], "optB88-vdW": [-10.7, -9.2, -8.1], "RPBE": [-16.5, -14.0, -12.2], "range": [8.8, 7.3, 6.2], "range_without_RPBE": [3.0, 2.5, 2.1]}}}, "in_rev-vdW-DF2": {"apart": {"C2H6*": "no bond to the slab", "C2H5*": "C to 1 Si", "H*": "H to 1 Ir"}, "along_the_path": {"before": {"eV_against_the_top_on_the_structures_mesh": -0.99, "parting_C1–H3_Å": 1.1, "bonded": "no bond to the slab"}, "top": {"eV_against_the_top_on_the_structures_mesh": 0.0, "parting_C1–H3_Å": 1.42, "bonded": "C to 1 Si; H to 1 Si"}, "after": {"eV_against_the_top_on_the_structures_mesh": -1.24, "parting_C1–H3_Å": 2.69, "bonded": "C to 1 Si; H to 1 Ir"}}, "at_the_top": {"bonds_to_the_slab_Å": {"C1–Si(s)": [2.18], "H3–Si(s)": [1.71]}, "own_bonds_Å": {"C1–H2": 1.11, "C1–H4": 1.1, "C1–C5": 1.52, "C5–H6": 1.1, "C5–H7": 1.1, "C5–H8": 1.1}, "bader_charge_e": -0.25, "bader_charges_e": {"C1": -0.39, "H2": 0.05, "H3": -0.02, "H4": 0.04, "C5": 0.03, "H6": 0.01, "H7": 0.02, "H8": 0.01}, "work_function_eV": {"clean": 4.95, "with_it": 4.58}, "largest_move_of_a_slab_atom_Å": 0.12, "wavenumbers_cm-1": "1162i 34 79 144 208 217 368 669 774 908 970 1044 1147 1198 1355 1363 1432 1438 1566 2912 2930 2955 3000 3003", "structure_Å": "C1 0.00 0.00 2.14; H2 1.09 0.07 2.33; H3 -0.72 -0.49 1.01; H4 -0.32 -0.93 2.64; C5 -0.76 1.23 2.59; H6 -1.82 1.16 2.31; H7 -0.36 2.14 2.12; H8 -0.70 1.34 3.68; Si(s) 0.63 -0.08 0.05"}}, "notes": ["In RPBE the reactant lies above the free molecule at this structure, so that method's rates here mean little.", "No barrier was sought between the gas and its adsorbed state."], "run_times": ["a search for a fragment's poses with the learned potential PET-MAD (104 atoms): 160 s on 16 vCPUs (AMD EPYC).", "a search for a step's saddles with the learned potential PET-MAD (104 atoms): 915 s on 16 vCPUs (AMD EPYC).", "rev-vdW-DF2 search for a saddle and its ends in our DFT code, with the learned potential PET-MAD choosing the steps, 2 runs (104 atoms): 533 to 2,991 s each on 16 vCPUs (AMD EPYC, Intel Xeon).", "rev-vdW-DF2 relaxation of a slab in our DFT code (96 atoms): 55 s on 16 vCPUs (AMD EPYC).", "rev-vdW-DF2 single point on a slab in our DFT code, with a search for lower electronic states, 3 runs (96 to 104 atoms): 29 to 350 s each on 16 vCPUs (AMD EPYC).", "r²SCAN+rVV10 single point on a slab in our DFT code, with a search for lower electronic states, 2 runs (96 to 104 atoms): 116 to 264 s each on 16 vCPUs (AMD EPYC, Intel Xeon).", "optB88-vdW single point on a slab in our DFT code, with a search for lower electronic states, 2 runs (96 to 104 atoms): 31 to 44 s each on 16 vCPUs (AMD EPYC).", "RPBE single point on a slab in our DFT code, with a search for lower electronic states, 2 runs (96 to 104 atoms): 21 to 62 s each on 16 vCPUs (AMD EPYC, Intel Xeon).", "searches for saddles and their ends with a learned potential, and not DFT (104 atoms): 22 s on one shared H100.", "rev-vdW-DF2 force constants of an adsorbate by finite differences in our DFT code, 2 runs (104 atoms): 483 to 657 s each on 16 vCPUs (AMD EPYC, Intel Xeon)."]}